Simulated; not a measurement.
{"formula": "LiPaNi4", "space_group": "F-43m", "property": "electric field gradients and quadrupole couplings", "method": {"name": "r²SCAN", "program": "our DFT code", "known_error": "In our tests on 74 crystals, 83 quadrupole couplings of various elements lay typically 10% from the measured ones, and within 25% four times in five, though small ones can be far off."}, "notes": ["The gradients are for atoms at rest. Vzz is the tensor's principal value of largest size. A coupling is the size of eQVzz/h, for the isotope's tabulated quadrupole moment Q (Stone, IAEA, INDC(NDS)-0833, 2021).", "Spin–orbit coupling is left out, which can move the gradients at and beside Pa. In our tests it moved some heavy elements' by next to nothing, and Bi's in Bi₂Se₃ by over half.", "The gradient at Ni is less sure than the known error says. In our repeats of gradients over 0.3 × 10²¹ V/m² that passed our other checks, our DFT code's and VASP's sizes differed by over a quarter at 17 of 48 sites of Ni and 12 of 44 of Ir, against 4% of all others.", "The remaining notes are on the crystal's structure and ground state.", "Few compounds of Pa have been made, so a missing competing phase is likelier than usual.", "DFT can miss strong correlation in the 5f bands of protactinium, so the real states at the Fermi level may be quite different."], "values": {"sites": {"Li": {"Vzz_1e21_V_per_m2": 0.0}, "Pa": {"Vzz_1e21_V_per_m2": 0.0}, "Ni": {"Vzz_1e21_V_per_m2": -5.62, "asymmetry": 0.0, "Vzz_axis": "along ⟨111⟩", "isotope": "61Ni", "quadrupole_coupling_size_MHz": 22.0, "highest_NQR_line_MHz": 11.0}}}, "structure": {"cell": {"a": 6.83}, "sites": [["Li", "4a", 0, 0, 0], ["Pa", "4c", 0.25, 0.25, 0.25], ["Ni", "16e", 0.6261, 0.6261, 0.6261]], "relaxed_in": "r²SCAN", "starting_structure": "a calculated one from the Open Quantum Materials Database"}, "ground_state": {"method": "r²SCAN", "program": "our DFT code", "energy_above_hull_meV_per_atom": 0, "magnetic_order": "none"}, "notes_on_the_results": {"notes": ["Among the atoms of Ni, Vzz lies along 4 different directions.", "By Löwdin's projections, Ni's d orbitals hold 8.80 electrons, and dxy + dx²−y² − (dxz + dyz)/2 − dz² is +0.05, with z along the axis of Vzz. These counts move charge from anions to cations, so they compare only between sites with like neighbours, and to about 0.03 electron. A positive imbalance makes Vzz more positive, but uneven p orbitals, which aren't counted, often outweigh it."]}, "run_times": {"this_property": ["Our DFT code, r²SCAN single point with electric field gradients, 2 runs (6 atoms): 59 s (13×13×13 k-mesh) and 78 s (17×17×17 k-mesh) on 4 vCPUs (Intel Xeon).", "Our DFT code, r²SCAN single point (6 atoms, 10×10×10 k-mesh): 23 s on 4 vCPUs (Intel Xeon).", "Together these used 11 vCPU-minutes."]}}